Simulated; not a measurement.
{"formula": "C12H20N2O6", "space_group": "P-1", "property": "refractive index and optical absorption", "method": {"name": "r²SCAN+rVV10 by independent particles, moved to HSE06's gap, without excitons, local fields, phonons or spin–orbit coupling", "program": "dft", "known_error": "In our tests on three crystals of molecules or rare-gas atoms the refractive index was 6 to 9% too high, partly because their relaxed cells are denser than the measured ones."}, "notes": ["Local fields, which are strong in a molecule or a molecular ion, would lower the index most along its bonds, and can halve the birefringence, though they hardly changed a carbonate's.", "The onsets rest on HSE06's gap, which is too narrow in such crystals, and leave out excitons, which lower a real edge and so take back much of that error, or reverse it. In our two tests, that gap lay 0.3 and 0.4 eV above the measured edge of absorption.", "Coordinates of k are in the reciprocal axes of the conventional cell.", "The remaining notes are on the crystal's structure and ground state.", "In a crystal of molecules, the gap in r²SCAN+rVV10 was typically 35 to 45% narrower than by G₀W₀ in our tests."], "structure": {"cell": {"a": 5.677, "b": 6.339, "c": 9.747, "alpha": 77.91, "beta": 79.32, "gamma": 70.65}, "sites": [["C", "2i", 0.0186, 0.3382, 0.2438], ["C", "2i", 0.0377, 0.8243, 0.8333], ["C", "2i", 0.1545, 0.1554, 0.0318], ["C", "2i", 0.2276, 0.411, 0.1483], ["C", "2i", 0.4168, 0.924, 0.5129], ["C", "2i", 0.4197, 0.8283, 0.3835], ["H", "2i", 0.0193, 0.9899, 0.7689], ["H", "2i", 0.067, 0.196, 0.9352], ["H", "2i", 0.0772, 0.2627, 0.3483], ["H", "2i", 0.1413, 0.5107, 0.7406], ["H", "2i", 0.2296, 0.7587, 0.8598], ["H", "2i", 0.222, 0.0154, 0.5485], ["H", "2i", 0.2885, -0.0143, 0.0345], ["H", "2i", 0.2833, 0.6382, 0.3152], ["H", "2i", 0.421, 0.3501, 0.9534], ["H", "2i", 0.473, 0.7822, 0.5984], ["O", "2i", 0.2696, 0.6988, 0.4057], ["O", "2i", 0.3308, 0.5444, 0.1721], ["O", "2i", 0.4563, 0.134, 0.7297], ["N", "2i", 0.2853, 0.3172, 0.0323]], "relaxed_in": "r²SCAN+rVV10", "starting_structure": "a measured one from the Crystallography Open Database"}, "values": {"refractive_index_at_long_wavelengths": 1.61, "electronic_permittivity": 2.58, "refractive_index_at_589_nm": 1.62, "refractive_index_at_589_nm_by_polarisation": {"at 54° from a": 1.51, "at 43° from a": 1.65, "at 35° from c": 1.7}, "birefringence_at_long_wavelengths": 0.18, "birefringence_at_589_nm": 0.191, "abbe_number": 58, "onset_of_direct_absorption_at_1_per_μm_eV": 6.23, "onset_above_band_gap_eV": 0.08, "onset_of_direct_absorption_at_10_per_μm_eV": 6.36, "direct_absorption_at_589_nm_per_μm": 0, "efficiency_of_an_ideal_solar_cell_0.5_μm_thick_by_direct_absorption_percent": 0.0}, "ground_state": {"method": "r²SCAN+rVV10", "program": "dft", "energy_above_hull_meV_per_atom": 111, "magnetic_order": "none"}, "notes_on_the_results": {"notes": ["Every transition is moved up by 1.13 eV, which makes the least direct gap 6.23 eV, as in HSE06. The band gap in HSE06 is 6.15 eV, and without phonons nothing is absorbed between the two.", "The transition across r²SCAN+rVV10's least direct gap, at the zone-boundary point k = (0.5, 0, 0.5), is allowed: its Kane energy 2|p|²/m is 1.13 eV, as a mean over polarisations.", "Some polarisation reaches 1 per μm at 6.23 eV, and at 6.97 eV all of them do, a spread of 0.74 eV. The first polarisation lies at 36° from c and the last at 49° from b, 89° apart.", "Up to 13 eV, the mean ε₂, smoothed by 0.1 eV, has peaks of 1.7 at 7.1 eV, 1.5 at 8.3 eV, 1.1 at 9.4 eV and 1.9 at 10.5 eV.", "The remaining notes are on the crystal's structure and ground state.", "Its volume ends 7% smaller than in the measured structure from which it began. The calculation leaves out thermal and zero-point expansion."]}, "run_times": {"this_property": ["HSE06 single point with band energies (40 atoms, 18 k-points, bands at 8 k-points): 17 s on 16 vCPUs (AMD EPYC).", "r²SCAN+rVV10 single point with independent-particle optics (40 atoms, 60 k-points, 143 bands, k·p interpolation between the k-points): 25 s on 16 vCPUs (AMD EPYC).", "r²SCAN+rVV10 single point with independent-particle optics (40 atoms, 60 k-points, 1 k-point for the optics, 61 empty bands): 17 s on 16 vCPUs (AMD EPYC).", "Together these used 16 vCPU-minutes."]}}